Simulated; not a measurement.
{"formula": "KTl3Br6", "space_group": "P2_1/c", "property": "electric field gradients and quadrupole couplings", "method": {"name": "r²SCAN+rVV10", "program": "dft", "known_error": "In our tests on 74 crystals, 83 quadrupole couplings of various elements lay typically 10% from the measured ones, and within 25% four times in five, though small ones can be far off."}, "notes": ["The gradients are for atoms at rest. Vzz is the tensor's principal value of largest size. A coupling is the size of eQVzz/h, for the isotope's tabulated quadrupole moment Q (Stone, IAEA, INDC(NDS)-0833, 2021). A site's number counts its element's sites in the structure's order.", "Spin–orbit coupling is left out, which can move the gradients at and beside Tl. In our tests it moved some heavy elements' by next to nothing, and Bi's in Bi₂Se₃ by over half.", "We haven't compared a gradient at Tl1 and Tl2 with measurement, so the known error doesn't cover it.", "The remaining notes are on the crystal's structure and ground state.", "The gap of a halide in r²SCAN+rVV10 is typically 25 to 35% too narrow, by our tests."], "caution": "Some of these results are doubtful; see the notes after them.", "values": {"sites": {"K": {"Vzz_1e21_V_per_m2": 1.11, "asymmetry": 0.28, "isotope": "39K", "quadrupole_coupling_size_MHz": 1.62, "highest_NQR_line_MHz": 0.822}, "Tl1": {"Vzz_1e21_V_per_m2": 2.5, "asymmetry": 0.6}, "Tl2": {"Vzz_1e21_V_per_m2": -4.34, "asymmetry": 0.96}, "Br1": {"Vzz_1e21_V_per_m2": 24.6, "asymmetry": 0.13, "Vzz_axis": "towards a neighbouring Tl", "isotope": "79Br", "quadrupole_coupling_size_MHz": 183, "highest_NQR_line_MHz": 91.9}, "Br2": {"Vzz_1e21_V_per_m2": 29.4, "asymmetry": 0.18, "Vzz_axis": "towards a neighbouring Tl", "isotope": "79Br", "quadrupole_coupling_size_MHz": 220, "highest_NQR_line_MHz": 110}, "Br3": {"Vzz_1e21_V_per_m2": 25.4, "asymmetry": 0.42, "Vzz_axis": "towards a neighbouring Tl", "isotope": "79Br", "quadrupole_coupling_size_MHz": 189, "highest_NQR_line_MHz": 97.5}}}, "structure": {"cell": {"a": 7.291, "b": 8.509, "c": 12.651, "beta": 120.87}, "sites": [["K", "2a", 0, 0, 0], ["Tl", "2d", 0.5, 0, 0.5], ["Tl", "4e", 0.1952, 0.0964, 0.7462], ["Br", "4e", 0.1354, 0.1595, 0.4554], ["Br", "4e", 0.285, 0.7154, 0.4272], ["Br", "4e", 0.4095, 0.0589, 0.264]], "relaxed_in": "r²SCAN+rVV10", "starting_structure": "a calculated one from the Alexandria database"}, "ground_state": {"method": "r²SCAN+rVV10", "program": "dft", "energy_above_hull_meV_per_atom": 18, "magnetic_order": "none"}, "notes_on_the_results": {"notes": ["By Löwdin's projections, Br1's p orbital along the axis of Vzz holds 1.66 electrons, and the two across it 1.86 each on average; Br2's p orbital along the axis of Vzz holds 1.62 electrons, and the two across it 1.89 each on average; Br3's p orbital along the axis of Vzz holds 1.64 electrons, and the two across it 1.86 each on average. These counts move charge from anions to cations, so they compare only between sites with like neighbours, and to about 0.03 electron. In our tests such counts followed large changes of a gradient, but not always those of about 10%.", "Where the asymmetry is near 1, Vzz's sign and axis say little."]}, "run_times": {"this_property": ["r²SCAN+rVV10 single point with electric field gradients (20 atoms, 60 k-points): 9 s on 16 vCPUs (AMD EPYC).", "r²SCAN+rVV10 single point (20 atoms, 60 k-points): 14 s on 16 vCPUs (AMD EPYC).", "Together these used 6.1 vCPU-minutes."]}}